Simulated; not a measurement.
{"formula": "Cd2Ta2O7", "space_group": "Fd-3m", "property": "Seebeck coefficient against doping and temperature", "of": {"carriers": "electrons"}, "method": {"name": "Boltzmann equation at a constant relaxation time, on HSE06's bands with spin–orbit coupling, as our own script fitted them to its levels and r²SCAN's", "program": "The DFT code and BoltzTraP2 26.3.1", "known_error": "In our only tests with gaps over 1 eV in r²SCAN, on three oxides and TiCoSb, whose gaps reach 2.2 eV, it fell short of all 14 measured coefficients, typically by a third."}, "notes": ["BoltzTraP2 interpolated the bands from 51 k-points that symmetry leaves distinct, and misses further points near the edges by about 3 meV.", "Each mass is that of one parabolic band with as many electrons and the same conductivity or Seebeck coefficient.", "While one sign of carrier conducts, the coefficient depends on how the relaxation time changes with energy, and not on its length. The second set of values has scattering in proportion to the density of states, which in doped crystals missed measurements by more, nearly always falling short, and sometimes had the wrong sign.", "The highest power factor is sought among the dopings of 10¹⁷ to 10²¹ per cm³ that give the coefficient the carriers' own sign, and leave the Fermi level within 0.5 eV of the gap.", "Doping only moves the Fermi level in the static crystal's bands, which is crude at 10²¹ per cm³. Phonon drag and polarons are left out, and whether the crystal can be so doped or so heated isn't calculated.", "The remaining notes are on the crystal's structure and ground state.", "The gap in r²SCAN is typically 20 to 30% too narrow, by our tests."], "caution": "Some of these results are doubtful; see the notes after them.", "structure": {"origin_choice": 2, "cell": {"a": 10.391}, "sites": [["Cd", "16c", 0, 0, 0], ["Ta", "16d", 0.5, 0.5, 0.5], ["O", "8a", 0.125, 0.125, 0.125], ["O", "48f", 0.4321, 0.125, 0.125]], "relaxed_in": "r²SCAN", "starting_structure": "a measured one from the Crystallography Open Database"}, "values": {"net_doping_per_cm3": [1e+18, 1e+19, 1e+20, 1e+21], "seebeck_coefficient_microvolt_per_K": {"300 K": [-360, -174, -50, null], "600 K": [-450, -256, -96, null], "900 K": [-504, -308, -133, null]}, "seebeck_coefficient_with_scattering_by_density_of_states_microvolt_per_K": {"300 K": [-310, -133, -29, null], "600 K": [-400, -209, -60, null], "900 K": [-451, -257, -88, null]}, "conductivity_over_relaxation_time_1e18_per_ohm_m_s": {"300 K": [0.078, 0.77, 7.1, null], "600 K": [0.075, 0.74, 6.9, null], "900 K": [0.072, 0.71, 6.7, null]}, "fermi_level_above_the_conduction_band_bottom_eV": {"300 K": [-0.04, 0.03, 0.21, null], "600 K": [-0.14, -0.01, 0.2, null], "900 K": [-0.26, -0.07, 0.18, null]}, "conductivity_mass_in_electron_masses": {"300 K": [0.36, 0.37, 0.4, null], "600 K": [0.38, 0.38, 0.41, null], "900 K": [0.39, 0.39, 0.42, null]}, "seebeck_mass_in_electron_masses": {"300 K": [0.35, 0.35, 0.37, null], "600 K": [0.36, 0.36, 0.37, null], "900 K": [0.36, 0.36, 0.37, null]}, "highest_power_factor_over_relaxation_time_1e10_W_per_m_K2_s": {"300 K": 2.4, "600 K": 6.7, "900 K": 12}, "doping_at_that_power_factor_per_cm3": {"300 K": 2e+19, "600 K": 5e+19, "900 K": 9e+19}, "seebeck_coefficient_at_that_power_factor_microvolt_per_K": {"300 K": -131, "600 K": -136, "900 K": -138}, "gap_of_these_bands_eV": 3.62}, "ground_state": {"method": "r²SCAN", "program": "dft", "energy_above_hull_meV_per_atom": 0, "magnetic_order": "none"}, "notes_on_the_results": {"notes": ["The bands are r²SCAN's, corrected by a fit to HSE06's own levels at 33 k-points. Near the edges the fit misses a point that is left out of it by about 2 meV, on average.", "The bands have a gap of 3.62 eV, against a gap of 2.63 eV in r²SCAN with spin–orbit coupling.", "Within 0.3 eV of their bottom, the conduction bands have minima at Γ (one valley).", "A null Seebeck coefficient at one doping is where the Fermi level would lie over 0.5 eV beyond the gap, which wasn't calculated."]}, "run_times": {"this_property": ["r²SCAN+SOC single point with band energies, 4 runs (22 atoms, 3×3×3 k-mesh): from 10 s (bands at 10 k-points) to 60 s (bands at 63 k-points) on 16 vCPUs, summing to 92 s.", "Gaussian-process model of a hybrid's correction to the bands, 3 runs: 1 to 2 s each on 4 vCPUs (AMD EPYC), summing to 4 s.", "HSE06+SOC single point with band energies, 4 runs (22 atoms, 16 k-points, light settings): from 90 s (bands at 6 k-points) to 2.1 min (bands at 9 k-points) on 32 vCPUs (Intel Xeon), summing to 7.1 min.", "BoltzTraP2, band interpolation and Boltzmann transport (22 atoms, 17 bands, 51 irreducible k-points): 4 s on 4 vCPUs (AMD EPYC).", "BoltzTraP2, band interpolation and search for valleys (22 atoms, 17 bands, 51 irreducible k-points): 2 s on 4 vCPUs (AMD EPYC).", "Together these used 4.2 vCPU-hours."]}}